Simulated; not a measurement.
{"formula": "InSbTe2", "space_group": "R3m", "property": "Raman spectrum", "method": {"name": "harmonic modes at Γ, from force constants by displacements in r²SCAN+rVV10", "program": "The DFT code, with our own scripts for the modes and their symmetries", "known_error": "In our tests on 8 metals, half of 23 measured Raman lines were met within 2.1%, but three were 13 to 15% off."}, "notes": ["Only a few kinds of bond are examined in naming a mode's motion, so it may also stretch others.", "The lines' areas aren't calculated.", "The k-points can move a metal's low modes far: in our tests a denser mesh raised one by half in one metal, and made a large imaginary one real in another.", "The values leave out spin–orbit coupling."], "caution": "Some of these results are doubtful; see the notes after them.", "structure": {"cell": {"a": 4.329, "c": 24.197}, "sites": [["In", "3a", 0, 0, 0], ["Sb", "3a", 0, 0, 0.1735], ["Te", "3a", 0, 0, 0.5848], ["Te", "3a", 0, 0, 0.7681]], "relaxed_in": "r²SCAN+rVV10", "starting_structure": "a calculated one from the Alexandria database"}, "values": {"lines_allowed_by_symmetry": 6, "strongest_line_cm-1": null, "strongest_line_percent_of_area": null, "strongest_line_efficiency_1e-9_per_cm_per_sr": null, "total_efficiency_1e-9_per_cm_per_sr": null, "lines": [{"frequency_cm-1": 53, "symmetry": "A1", "kinetic_energy_and_motion": "In 66%, Te 34%"}, {"frequency_cm-1": 57, "symmetry": "E", "kinetic_energy_and_motion": "In 60%, Sb 32%"}, {"frequency_cm-1": 68, "symmetry": "E", "kinetic_energy_and_motion": "Te 46%, Sb 42%; stretches Sb–Te"}, {"frequency_cm-1": 96, "symmetry": "E", "kinetic_energy_and_motion": "Te 94%"}, {"frequency_cm-1": 103, "symmetry": "A1", "kinetic_energy_and_motion": "Te 97%"}, {"frequency_cm-1": 148, "symmetry": "A1", "kinetic_energy_and_motion": "Sb 73%, Te 17%; stretches Sb–Te"}], "optical_modes_by_where_symmetry_allows_them": {"Raman and infrared": "3A1 + 3E"}}, "ground_state": {"method": "r²SCAN+rVV10", "program": "dft", "energy_above_hull_meV_per_atom": 135, "magnetic_order": "none"}, "notes_on_the_results": {"notes": ["In r²SCAN+rVV10 the crystal has no gap, so any laser would be in resonance.", "A separate calculation of its harmonic spectrum, by frozen waves, found no imaginary mode at its own wavevectors.", "The remaining notes are on the crystal's structure and ground state.", "Another structure of this formula, one built by analogy with a form of TlSbTe₂, in space group R-3m, lies 47 meV per atom below the crystal."]}, "run_times": {"this_property": ["r²SCAN+rVV10 finite-difference Γ-point phonons with their ground state (4 atoms, 1,728 k-points): 3.3 min on 16 vCPUs (AMD EPYC)."]}}